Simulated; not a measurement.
{"formula": "NdOF", "space_group": "Pnma", "property": "infrared spectrum", "method": {"name": "r²SCAN, from the harmonic vibrations at Γ and the Born charges", "program": "our DFT code", "known_error": "In our tests of r²SCAN on 200 measured infrared and Raman lines of 41 crystals, half of the frequencies were within 1.6% and nine in ten within 7%, soft ones worst, but no intensity was compared with a measurement; none of those tests used our PAW files with 4f in the core."}, "notes": ["By symmetry, the optical modes are 6Ag + 3B1g + 6B2g + 3B3g, seen in Raman spectra alone; 5B1u + 2B2u + 5B3u, seen in infrared spectra alone; and 3Au, seen in neither.", "Only a few kinds of bond are examined in naming a mode's motion, so it may also stretch others.", "The lines are at their harmonic, transverse frequencies. Stability away from Γ wasn't calculated. Intensities are areas, averaged over directions and for a mole of the formula as it's written. A relative one has the largest as 100, and is null where symmetry forbids the line. Brackets give the direction of the field that is absorbed. Only the main shares of the kinetic energy are given.", "The remaining notes are on the crystal's structure and ground state.", "Nd is calculated as trivalent, with its 4f electrons held in the core, so their moment and levels are left out. Its PAW file is pslibrary's, regenerated with an added f projector that was set by agreement with VASP.", "The gap in r²SCAN is usually too narrow, but the 4f levels that are left out, above all Pr's and Tb's, can really lie inside a wide gap, and make the real one narrower still."], "caution": "Some of these results are doubtful; see the notes after them.", "structure": {"cell": {"a": 6.26, "b": 3.821, "c": 6.973}, "sites": [["Nd", "4c", 0.2237, 0.25, 0.1005], ["O", "4c", 0.3498, 0.25, 0.4196], ["F", "4c", 0.4783, 0.25, 0.8363]], "relaxed_in": "r²SCAN", "starting_structure": "a calculated one from the Open Quantum Materials Database"}, "values": {"infrared_active_lines": 12, "strongest_line_cm-1": 432, "its_intensity_km_per_mol": 316, "total_intensity_km_per_mol": 1684, "highest_polar_longitudinal_frequency_cm-1": 588, "lines": [{"frequency_cm-1": 80, "symmetry": "Au", "relative_intensity": null, "raman_active": false, "kinetic_energy": "Nd 93%"}, {"frequency_cm-1": 101, "symmetry": "B3g", "relative_intensity": null, "raman_active": true, "kinetic_energy": "Nd 97%"}, {"frequency_cm-1": 102, "symmetry": "Ag", "relative_intensity": null, "raman_active": true, "kinetic_energy": "Nd 92%"}, {"frequency_cm-1": 110, "symmetry": "B1g", "relative_intensity": null, "raman_active": true, "kinetic_energy": "Nd 87%"}, {"frequency_cm-1": 118, "symmetry": "B1u (∥ c)", "relative_intensity": 5, "raman_active": false, "kinetic_energy": "Nd 65%, F 26%"}, {"frequency_cm-1": 138, "symmetry": "B3u (∥ a)", "relative_intensity": 24, "raman_active": false, "kinetic_energy": "F 70%, Nd 29%", "motion": "stretches Nd–F"}, {"frequency_cm-1": 159, "symmetry": "Ag", "relative_intensity": null, "raman_active": true, "kinetic_energy": "Nd 90%"}, {"frequency_cm-1": 160, "symmetry": "B2u (∥ b)", "relative_intensity": 79, "raman_active": false, "kinetic_energy": "F 83%", "motion": "stretches Nd–F"}, {"frequency_cm-1": 161, "symmetry": "B1u (∥ c)", "relative_intensity": 26, "raman_active": false, "kinetic_energy": "F 60%, Nd 38%", "motion": "stretches Nd–F"}, {"frequency_cm-1": 178, "symmetry": "B2g", "relative_intensity": null, "raman_active": true, "kinetic_energy": "F 68%, Nd 26%", "motion": "stretches Nd–F"}, {"frequency_cm-1": 181, "symmetry": "Au", "relative_intensity": null, "raman_active": false, "kinetic_energy": "F 97%", "motion": "stretches Nd–F"}, {"frequency_cm-1": 193, "symmetry": "B2g", "relative_intensity": null, "raman_active": true, "kinetic_energy": "Nd 92%"}, {"frequency_cm-1": 202, "symmetry": "Ag", "relative_intensity": null, "raman_active": true, "kinetic_energy": "F 87%", "motion": "stretches Nd–F"}, {"frequency_cm-1": 205, "symmetry": "B1g", "relative_intensity": null, "raman_active": true, "kinetic_energy": "F 87%", "motion": "stretches Nd–F"}, {"frequency_cm-1": 214, "symmetry": "B3u (∥ a)", "relative_intensity": 49, "raman_active": false, "kinetic_energy": "Nd 62%, F 35%"}, {"frequency_cm-1": 216, "symmetry": "B3g", "relative_intensity": null, "raman_active": true, "kinetic_energy": "F 99%", "motion": "stretches Nd–F"}, {"frequency_cm-1": 228, "symmetry": "B2g", "relative_intensity": null, "raman_active": true, "kinetic_energy": "Nd 72%, F 27%"}, {"frequency_cm-1": 266, "symmetry": "B3u (∥ a)", "relative_intensity": 26, "raman_active": false, "kinetic_energy": "F 67%, Nd 23%", "motion": "stretches Nd–F"}, {"frequency_cm-1": 280, "symmetry": "B1u (∥ c)", "relative_intensity": 54, "raman_active": false, "kinetic_energy": "F 77%", "motion": "stretches Nd–F"}, {"frequency_cm-1": 280, "symmetry": "Ag", "relative_intensity": null, "raman_active": true, "kinetic_energy": "F 88%", "motion": "stretches Nd–F"}, {"frequency_cm-1": 323, "symmetry": "B2g", "relative_intensity": null, "raman_active": true, "kinetic_energy": "F 88%", "motion": "stretches Nd–F"}, {"frequency_cm-1": 377, "symmetry": "B3u (∥ a)", "relative_intensity": 70, "raman_active": false, "kinetic_energy": "O 88%", "motion": "stretches Nd–O"}, {"frequency_cm-1": 388, "symmetry": "Au", "relative_intensity": null, "raman_active": false, "kinetic_energy": "O 95%", "motion": "stretches Nd–O"}, {"frequency_cm-1": 406, "symmetry": "Ag", "relative_intensity": null, "raman_active": true, "kinetic_energy": "O 90%", "motion": "stretches Nd–O"}, {"frequency_cm-1": 413, "symmetry": "B2g", "relative_intensity": null, "raman_active": true, "kinetic_energy": "O 95%", "motion": "stretches Nd–O"}, {"frequency_cm-1": 432, "symmetry": "B2u (∥ b)", "relative_intensity": 100, "raman_active": false, "kinetic_energy": "O 89%", "motion": "stretches Nd–O"}, {"frequency_cm-1": 434, "symmetry": "B1u (∥ c)", "relative_intensity": 88, "raman_active": false, "kinetic_energy": "O 84%", "motion": "stretches Nd–O"}, {"frequency_cm-1": 440, "symmetry": "B1g", "relative_intensity": null, "raman_active": true, "kinetic_energy": "O 95%", "motion": "stretches Nd–O"}, {"frequency_cm-1": 444, "symmetry": "Ag", "relative_intensity": null, "raman_active": true, "kinetic_energy": "O 95%", "motion": "stretches Nd–O"}, {"frequency_cm-1": 463, "symmetry": "B3g", "relative_intensity": null, "raman_active": true, "kinetic_energy": "O 98%", "motion": "stretches Nd–O"}, {"frequency_cm-1": 478, "symmetry": "B1u (∥ c)", "relative_intensity": 11, "raman_active": false, "kinetic_energy": "O 82%, F 15%", "motion": "stretches Nd–O"}, {"frequency_cm-1": 526, "symmetry": "B2g", "relative_intensity": null, "raman_active": true, "kinetic_energy": "O 94%", "motion": "stretches Nd–O"}, {"frequency_cm-1": 535, "symmetry": "B3u (∥ a)", "relative_intensity": 3, "raman_active": false, "kinetic_energy": "O 88%", "motion": "stretches Nd–O"}]}, "ground_state": {"method": "r²SCAN", "program": "our DFT code", "energy_above_hull_meV_per_atom": 31, "magnetic_order_without_4f_moments": "none"}, "notes_on_the_results": {"notes": ["The second strongest line, at 434 cm⁻¹, is 88% as strong as the strongest, so a small error could make them change places.", "The Born charges, as means over directions and each element's atoms, are 3.84 for Nd, −2.40 for O and −1.44 for F.", "The remaining notes are on the crystal's structure and ground state.", "The crystal lies 31 meV per atom above another structure of this formula, a measured one (COD 1531113) in space group R-3m."]}, "run_times": {"this_property": ["Our DFT code, r²SCAN DFPT Γ-point phonons, permittivity and Born charges with their ground state (12 atoms, 54 k-points): 2.4 min on 16 vCPUs (Intel Xeon)."]}}